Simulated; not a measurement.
{"formula": "AgHgSI", "space_group": "Pmma", "property": "orbital make-up of the electronic states", "method": {"name": "r²SCAN+rVV10, with Löwdin's projections of the states", "program": "our DFT code", "known_error": "In our tests on 61 crystals, our DFT code and VASP agreed within 0.05 eV on a centre and 1 point on a share nine times in ten, but another choice of orbitals often changes a share by 10 to 60% of itself, and typically moves a centre by 0.1 eV, or by 0.3 for an early metal's d and 0.7 for a metal's p."}, "notes": ["Our DFT code projects the states on free atoms' orbitals, made orthogonal by Löwdin's method, and our own script averages over energy, so counts and shares are approximate.", "A shell's centre is the mean energy of the middle 80% of its filled states, over all its element's atoms, and its marks are the means around their 10% and 90% points. Its count includes its share of the bonds, so a formally empty shell has one too.", "Energies are from the valence-band top, and states are counted down to −12 eV, or −17 for Hg 5d, S 3p and I 5p. A shell may have gaps between its marks, so its centre is a mean and needn't be a level. Weight in a distant band can pull a mark far out, and the centre too.", "The shares of the highest filled and the lowest empty state are means over any states that are degenerate with them. Those within 0.3 eV can differ, since a flatter band nearby can outweigh that state.", "These states are calculated without spin–orbit coupling, which would split Hg 5d and I 5p.", "The remaining notes are on the crystal's structure and ground state.", "r²SCAN+rVV10 puts Cu's and Ag's filled d levels too high, so such a compound's gap is typically 0.6 to 1.1 eV too narrow, and can close."], "caution": "Some of these results are doubtful; see the notes after them.", "values": {"filled_shells": {"Ag 4d": {"electrons_per_atom": 9.9, "centre_eV": -2.76, "lower_mark_eV": -3.9, "upper_mark_eV": -1.1}, "Hg 5d": {"electrons_per_atom": 9.9, "centre_eV": -6.49, "lower_mark_eV": -7.2, "upper_mark_eV": -5.5}, "S 3p": {"electrons_per_atom": 4.8, "centre_eV": -2.95, "lower_mark_eV": null, "upper_mark_eV": -0.5}, "I 5p": {"electrons_per_atom": 5.6, "centre_eV": -1.73, "lower_mark_eV": -4.1, "upper_mark_eV": -0.4}}, "shares_within_0.3_eV_of_the_valence_band_top_percent": {"I 5p": 40, "S 3p": 29, "Ag 4d": 25, "Hg 5d": 2, "the rest": 3}, "shares_within_0.3_eV_of_the_conduction_band_bottom_percent": {"S 3p": 21, "I 5p": 6, "Hg 5d": 5, "Ag 4d": 1, "the rest": 68}, "shares_of_the_highest_filled_state_percent": {"I 5p": 35, "S 3p": 33, "Ag 4d": 25, "Hg 5d": 3, "the rest": 4}, "shares_of_the_lowest_empty_state_percent": {"S 3p": 20, "Hg 5d": 6, "I 5p": 4, "Ag 4d": 1, "the rest": 70}}, "structure": {"cell": {"a": 9.77, "b": 4.659, "c": 10.083}, "sites": [["Ag", "4i", 0.0841, 0, 0.2859], ["Hg", "2b", 0, 0.5, 0], ["Hg", "2f", 0.25, 0.5, 0.7357], ["S", "4j", 0.006, 0.5, 0.7617], ["I", "2e", 0.25, 0, 0.0219], ["I", "2e", 0.25, 0, 0.5149]], "relaxed_in": "r²SCAN+rVV10", "starting_structure": "a measured one from the Crystallography Open Database"}, "ground_state": {"method": "r²SCAN+rVV10", "program": "our DFT code", "energy_above_hull_meV_per_atom": 0, "magnetic_order": "none"}, "notes_on_the_results": {"notes": ["Part of S 3p lies far down, among the s bands, which pull its lower mark down to −6.2 eV, so that isn't given as a value.", "The rest of the states lies in shells that aren't named, such as most elements' outer s, or in no orbital, as between the atoms. At the conduction-band bottom it is so large that the named shells are a poor description. Most metals' empty p shells aren't projected on, so their neighbours' counts and shares take in part of that weight."]}, "run_times": {"this_property": ["Our DFT code, r²SCAN+rVV10 single point with density of states (16 atoms, 54 k-points, 432-point k-mesh for the density of states): 49 s on 16 vCPUs (AMD EPYC)."]}}